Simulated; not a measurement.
{"title": "the dangling bond of (*Ge)₂(*GeH)Ge• taking Br from Br₂, on Ge(100)-(2×1), with one H on each dimer atom", "sort": "a dangling bond's halogenation", "process": "chemical etching, by neutral molecules or atoms in a vacuum, with no ions, light or solvent", "equation": "(*Ge)₂(*GeH)Ge• + Br₂(g) → (*Ge)₂(*GeH)GeBr + Br(g)", "notation": "A star marks an atom that is bound to the rest of the solid, a dot a dangling bond, and (g) one molecule or atom in the gas.", "surface": "Ge(100)-(2×1), with one H on each dimer atom. On the reacting Ge atom, H was taken off, which leaves a dangling bond.", "molecules": ["Br₂, bromine"], "series": [{"series": "A dangling bond takes a halogen from a molecule (the surface: Ge(100)-(2×1), with one H on each dimer atom; the site: 1; the atom's end groups: none; the atom's bonds to the solid: 3)", "what_changes": "the etchant", "here": "Br₂"}, {"series": "A dangling bond takes a halogen from a molecule (the etchant: Br₂; the atom's end groups: none; the atom's bonds to the solid: 3)", "what_changes": "the surface and its site", "here": "Ge(100)-(2×1), with one H on each dimer atom; site 1; (*Ge)₂(*GeH)Ge"}], "method": {"slab": "The slab was cut from the bulk crystal, with 7 atomic layers and an H-capped back. The lowest 2 layers and their H are held. For this record DFT relaxed all but the 32 held atoms of the slab's 79 (Ge₅₆H₂₃), in a periodic cell of 11.31 by 11.31 Å at 90° (1.28 nm²) that is 27.5 Å high. The cell's sides and the held atoms' places were set beforehand, with our DFT code, another plane-wave PAW code.", "dft": "Plane-wave PAW DFT in VASP 6.6.1, with a cutoff of 500 eV, a 2×2 mesh of k-points shifted from Γ by 0.5 and 0.5 of a step, Gaussian smearing of 0.01 eV and a dipole correction. Each gas is one molecule in a box, at the same cutoff. The PAW datasets are VASP's Br_GW, Ge_GW, Ge_d and H_GW, whose projectors are applied in real space on slabs. Of an element's two, the one with the d shell as valence is for its atoms in the bonds that the search named, those that leave, those bound to N, O or F before the step, and a gas's. Structures were converged on r²SCAN+rVV10's own forces, to 0.045 eV/Å unless a doubt says otherwise, by our optimiser, in which a learned potential only chooses the next point. Each energy is then a single point from a fresh start, with its total moment held at a whole number. Where a closed shell on a slab had orbitals that polarise easily, or a narrow gap, a start with opposed moments was tried too, and a triplet if that won, if the gap was narrow or, in r²SCAN+rVV10, if one atom had filled and empty levels close together. A molecule with a small gap was tried at other total moments. Other methods began from r²SCAN+rVV10's moments, and on a slab kept an open shell's total. The lowest state is given, and that search can miss a lower one. The values in HSE06-D3(BJ), rev-vdW-DF2 and RPBE are such single points on r²SCAN+rVV10's structures, and not those methods' own minima or saddles. RPBE has no dispersion term, so can put a state that dispersion binds, as it does a large adsorbed molecule, far too high. Short launches in RPBE start each run, seed its spins, and print the charges of r²SCAN+rVV10's orbitals, which they then hold still. Their energies and forces, of which VASP can warn, aren't used. HSE06's exact exchange is on VASP's coarser grid (PRECFOCK = Fast), which by an estimate puts about 1% of such cases off by 0.02 to 0.05 eV, or over 10% of a small value.", "search": "Paths were searched with the potential PET-MAD (PET-MAD-S 1.6, learned from r²SCAN without spin), with D3(BJ) added. From 1 choice of reacting atoms it relaxed 112 poses with the bonds half made, tried to climb from 18 of them to saddles, and drove the bonds from 10 other starts, and found 12 paths, repeats included. One of the lowest paths was then tried in DFT. A lower path, or another reaction altogether, may exist. Any barrier between the gas and the path's start wasn't searched for in DFT. Beside those counts, a second search from 40 new starts, with another learned potential, offered DFT no further path. The lowest product was also sought by a second search, from new starts.", "zero_point_terms": "They are harmonic, from the vibrations of 7 atoms at and around the reacting bonds, with all the others held. DFT's are from central differences of 0.03 Å, which soften the turning of an X–H, so that a free H₂'s or HF's reads up to about 200i cm⁻¹. "}, "known_errors": ["For five abstractions of H from silanes and germane by H or Br atoms in the gas, whose measured activation energies are 0.03 to 0.22 eV, r²SCAN+rVV10 and HSE06-D3(BJ) gave no barrier, and CCSD(T) on r²SCAN+rVV10's paths was 67% too low, so all missed our mark. These checks, and any counts of repeated searches, are from calculations in our DFT code, another code. The quickest 26 of 28 steps that were searched afresh in both codes had the same sort of outcome, though in one a search found only a part of the path. Their r²SCAN+rVV10 barriers and other energies differed by a mean 0.018 eV (under 2%), and by at most 0.05 eV but for two reaction energies (0.13 and 0.28 eV), whose searches probably found different products. The other 2 weren't compared.", "In a random 44 steps with a whole barrier, a harder search from another seed moved that by a mean 0.04 eV (3%), and lowered no highest saddle by over 0.05 eV, but in two it found only a barrier 0.3 or 0.5 eV (5 or 48%) higher. Of eight with a partial or stray path, it lowered one by 1.05 eV (75% of those barriers' mean). Of 11 with no barrier, it gave a saddle in one. ", "Energies are electronic ones, extrapolated to no smearing, with no zero-point, thermal or entropy terms and no spin–orbit coupling. They hold for this slab and coverage, and the slab's size wasn't varied for this case."], "doubts": ["Semilocal DFT spreads an unpaired electron too widely, which usually lowers a radical's barriers, and can remove them.", "Spin–orbit coupling is left out. It would lower the freed halogen atom, so the reaction energy is too high, and more so for Br than for Cl.", "Some of these results are doubtful; see the notes after them."], "reacting_bonds": {"mechanism_searched": "The reacting Ge atom takes Br from the molecule, whose rest leaves as a radical.", "site_and_mechanism": "directly", "bonds_to_form": ["Ge49–Br80"], "bonds_to_break": ["Br80–Br81"]}, "outcome": "No barrier was found along this path. DFT followed it downhill to the reacted state. It starts 0.15 eV below the reactants apart, with the gas's nearest atom 3.9 Å from one of the surface's. The step's largest rise is from the path's end to the products apart.", "values": [{"quantity": "barrier from the path's start to its end", "definition": "No saddle was found, in r²SCAN+rVV10. The other methods didn't test that.", "eV": {"r²SCAN+rVV10": 0.0}}, {"quantity": "largest rise, with further reactions", "definition": "Each method's own largest rise from one state to a later one, between the reactants and the products, among the states that it calculated. In r²SCAN+rVV10 it's from the path's end to the products apart. It isn't that of the equation as written, since other bonds have changed too (in the path's end, Ge51–Br81 formed).", "eV": {"r²SCAN+rVV10": 1.22, "HSE06-D3(BJ)": 1.21, "rev-vdW-DF2": 1.33, "RPBE": 0.88}, "agreement": "The slab's 3 methods with dispersion span 0.12 eV, or 10% of r²SCAN+rVV10's value.", "zero_point_term_to_add_eV": {"r²SCAN+rVV10": -0.02}}, {"quantity": "reaction energy", "definition": "The energy of the products apart less that of the reactants apart. It's negative where the step releases energy. The surface after was relaxed from this path's end, and may not be in its lowest form.", "eV": {"r²SCAN+rVV10": -1.11, "HSE06-D3(BJ)": -1.17, "rev-vdW-DF2": -0.88, "RPBE": -0.75}, "agreement": "The slab's 3 methods with dispersion agree on the sign, and span 0.29 eV, or 26% of r²SCAN+rVV10's value. RPBE, without dispersion, has the same sign as r²SCAN+rVV10.", "zero_point_term_to_add_eV": {"r²SCAN+rVV10": 0.0}}, {"quantity": "reaction energy before anything leaves, with further reactions", "definition": "The energy of the path's end less that of the reactants apart. It isn't that of the equation as written, since other bonds have changed too (in the path's end, Ge51–Br81 formed).", "eV": {"r²SCAN+rVV10": -2.33, "HSE06-D3(BJ)": -2.37, "rev-vdW-DF2": -2.2, "RPBE": -1.63}, "agreement": "The slab's 3 methods with dispersion agree on the sign, and span 0.17 eV, or 7% of r²SCAN+rVV10's value. RPBE, without dispersion, has the same sign as r²SCAN+rVV10.", "zero_point_term_to_add_eV": {"r²SCAN+rVV10": 0.03}}, {"quantity": "desorption energy of what leaves, with further reactions", "definition": "The energy of the products apart less that of the path's end. It includes the surface's relaxation afterwards, and no barrier to it was searched for. It isn't that of the equation as written, since other bonds have changed too (in the path's end, Ge51–Br81 formed).", "eV": {"r²SCAN+rVV10": 1.22, "HSE06-D3(BJ)": 1.21, "rev-vdW-DF2": 1.33, "RPBE": 0.88}, "agreement": "The slab's 3 methods with dispersion agree on the sign, and span 0.12 eV, or 10% of r²SCAN+rVV10's value. RPBE, without dispersion, has the same sign as r²SCAN+rVV10.", "zero_point_term_to_add_eV": {"r²SCAN+rVV10": -0.02}}], "notes": ["A separate search over sites and conformers found no product of this equation alone that lies more than 0.05 eV below this path's."], "states": {"about": "All of these are r²SCAN+rVV10's, unless a key names another method. An atom's number is its place in the cell, and a bonded neighbour is any atom within about 1.3 times the sum of the covalent radii, which at a saddle can be a mere contact. Energies count from the surface before the step, with any arriving gas far away. Stiff vibrations are the harmonic ones above 1300 cm⁻¹, of the atoms around the reacting bonds alone. An atom's moment is that within its Voronoi cell. A slab's gap and edges are those of the whole thin slab at its k-points, surface states and underside included, so they aren't the material's own. Those points omit Γ, so they can overstate even the slab's gap, and serve only to compare states. Where a molecule has no bound empty level, its LUMO is a state of its box. The dipole is the whole cell's, and is positive where its positive end is on top. Bader's charges are left out where their basins were doubtful, and on a slab with covalent bonds between like atoms, where their signs can mislead. Hirshfeld's are on another scale, and are usually several times smaller. ", "in_order": [{"state": "the surface before the step", "is": "a minimum", "stiff_vibrations_per_cm": [2075], "bonded_neighbours_Å": {"Ge49": "Ge41 2.46, Ge42 2.46, Ge52 2.52"}, "hirshfeld_charges_e": {"Ge49": 0.01}, "moments_muB": {"cell": 1.0, "Ge49": 0.58}, "gap_eV": {"r²SCAN+rVV10": 0.75, "HSE06-D3(BJ)": 1.09}, "band_edges_from_the_vacuum_eV": {"r²SCAN+rVV10": {"highest_filled": -4.93, "lowest_empty": -4.18}, "HSE06-D3(BJ)": {"highest_filled": -5.11, "lowest_empty": -4.02}}, "dipole_e_Å": -0.04}, {"state": "the arriving gas", "is": "a molecule of Br₂", "lengths_Å": {"Br80–Br81": 2.29}, "bonded_neighbours_Å": {"Br80": "Br81 2.29", "Br81": "Br80 2.29"}, "hirshfeld_charges_e": {"Br80": 0.0, "Br81": 0.0}, "homo_lumo_gap_eV": {"r²SCAN+rVV10": 2.64, "HSE06-D3(BJ)": 3.7}}, {"state": "the path's start", "is": "no minimum, but the point from which DFT's free relaxation began, as the potential's search placed it", "energy_eV": -0.15, "lengths_Å": {"Ge49–Br80": 4.11, "Br80–Br81": 2.31}}, {"state": "the path's end", "is": "a minimum", "energy_eV": -2.33, "lengths_Å": {"Ge49–Br80": 2.34, "Br80–Br81": 3.96}, "stiff_vibrations_per_cm": [2124], "bonded_neighbours_Å": {"Ge49": "Br80 2.34, Ge42 2.44, Ge41 2.46, Ge52 2.52", "Br80": "Ge49 2.34", "Br81": "Ge51 2.37"}, "hirshfeld_charges_e": {"Ge49": 0.09, "Br80": -0.13, "Br81": -0.13}, "moments_muB": {"cell": 1.0, "Ge43": 0.47}, "gap_eV": {"r²SCAN+rVV10": 0.55, "HSE06-D3(BJ)": 0.85}, "dipole_e_Å": -0.45, "other_bonds_since_the_reactants": "Ge51–Br81 formed, and Ge43–Ge51 parted"}, {"state": "the surface after the step", "is": "a minimum", "lengths_Å": {"Ge49–Br80": 2.35}, "stiff_vibrations_per_cm": [2088], "bonded_neighbours_Å": {"Ge49": "Br80 2.35, Ge41 2.45, Ge42 2.45, Ge52 2.51", "Br80": "Ge49 2.35"}, "hirshfeld_charges_e": {"Ge49": 0.08, "Br80": -0.14}, "gap_eV": {"r²SCAN+rVV10": 1.39, "HSE06-D3(BJ)": 1.75}, "band_edges_from_the_vacuum_eV": {"r²SCAN+rVV10": {"highest_filled": -5.22, "lowest_empty": -3.82}, "HSE06-D3(BJ)": {"highest_filled": -5.41, "lowest_empty": -3.66}}, "dipole_e_Å": -0.23}, {"state": "the leaving gas", "is": "an atom of Br", "bonded_neighbours_Å": {"Br81": "none"}, "hirshfeld_charges_e": {"Br81": 0.0}, "moments_muB": {"molecule": 1.0, "Br81": 1.0}}]}, "structures": {"about": "Positions in Å of the reacting groups and the atoms that hold them, with the vacuum along +z. The minima and saddles are r²SCAN+rVV10's. The slab is periodic in its plane, so two bonded atoms may be printed a cell apart.", "the path's start": "Ge41 4.32 4.18 14.05; Ge42 7.13 6.99 14.05; Ge49 6.18 5.14 15.35; Ge51 5.12 0.54 15.29; Ge52 7.96 3.36 15.32; Br80 6.36 4.94 19.45; Br81 7.76 3.56 20.66", "the path's end": "Ge41 4.29 4.20 14.04; Ge42 7.18 7.01 13.97; Ge49 6.22 5.16 15.23; Ge51 5.20 1.01 15.87; Ge52 8.02 3.40 15.30; Br80 5.63 5.99 17.34; Br81 5.88 2.07 17.87"}, "notes_on_the_results": {"doubts": ["By the path's end, Ge51–Br81 formed, and Ge43–Ge51 parted too. The equation doesn't show that, and the energies include it."]}, "run_times": ["r²SCAN+rVV10 relaxation in VASP, with the learned potential PET-MAD choosing the steps, 7 runs (79 to 81 atoms): 546 to 8,965 s each on 32 vCPUs (Intel Xeon).", "r²SCAN+rVV10 single point in VASP, after a rough start in RPBE, 9 runs (79 to 81 atoms): 557 to 1,119 s each on 32 vCPUs (AMD EPYC, Intel Xeon).", "search for the step's paths with the learned potential PET-MAD and D3(BJ) (81 atoms): 1,353 s on 16 vCPUs (AMD EPYC).", "starts for a second search with the learned potential PET-MAD and D3(BJ) (81 atoms): 241 s on 8 vCPUs (AMD EPYC).", "searches for saddles and their ends with a learned potential, and not DFT (81 atoms): 113 s on one shared H100.", "r²SCAN+rVV10 relaxation of a molecule in VASP, with the learned potential PET-MAD choosing the steps, 2 runs (1 to 2 atoms): 99 to 223 s each on 8 vCPUs (AMD EPYC).", "r²SCAN+rVV10 single point of a molecule in VASP, after a rough start in RPBE, 2 runs (1 to 2 atoms): 199 to 435 s each on 8 vCPUs (AMD EPYC).", "r²SCAN+rVV10 search for saddles and their ends in VASP, with the learned potential PET-MAD choosing the steps (81 atoms): 5,794 s on 32 vCPUs (Intel Xeon).", "search for the lowest product with the learned potential PET-MAD and D3(BJ) (81 atoms): 93 s on 16 vCPUs (AMD EPYC).", "first guesses at the step's saddles with the learned potential PET-MAD and D3(BJ) (81 atoms): 204 s on 16 vCPUs (Intel Xeon).", "relaxations with a learned potential, and not DFT (80 atoms): 7 s on one shared H100.", "checks of the proposed structures with the learned potential PET-MAD and D3(BJ) (81 atoms): 23 s on 8 vCPUs (AMD EPYC).", "rev-vdW-DF2 single point of a molecule in VASP, after a rough start in RPBE, 2 runs (1 to 2 atoms): 129 s each on 8 vCPUs (Intel Xeon).", "RPBE single point of a molecule in VASP, after a rough start in RPBE, 2 runs (1 to 2 atoms): 41 to 75 s each on 8 vCPUs (AMD EPYC, Intel Xeon).", "HSE06-D3(BJ) single point of a molecule in VASP, after a rough start in RPBE, 2 runs (1 to 2 atoms): 54 to 101 s each on 8 vCPUs (Intel Xeon).", "rev-vdW-DF2 single point in VASP, after a rough start in RPBE, 2 runs (79 to 81 atoms): 374 to 510 s each on 32 vCPUs (AMD EPYC).", "RPBE single point in VASP, after a rough start in RPBE, 2 runs (79 to 81 atoms): 213 to 234 s each on 32 vCPUs (AMD EPYC, Intel Xeon).", "HSE06-D3(BJ) single point in VASP, after a rough start in RPBE, 3 runs (79 to 81 atoms): 508 to 2,412 s each on 32 vCPUs (AMD EPYC, Intel Xeon).", "rev-vdW-DF2 single point in VASP, after a rough start in RPBE (80 atoms): 213 s on 16 vCPUs (Intel Xeon).", "RPBE single point in VASP, after a rough start in RPBE (80 atoms): 208 s on 16 vCPUs (AMD EPYC).", "r²SCAN+rVV10 force constants by finite differences in VASP, 3 runs (79 to 81 atoms): 4,612 to 12,377 s each on 32 vCPUs (AMD EPYC).", "r²SCAN+rVV10 force constants by finite differences in VASP, 2 runs (1 to 2 atoms): 281 to 319 s each on 8 vCPUs (AMD EPYC)."]}